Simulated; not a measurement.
{"formula": "CoSe2", "space_group": "Pa-3", "property": "relaxed structure and ground state", "method": {"name": "r²SCAN", "program": "VASP 6.6.1", "in_general": "The crystal is relaxed with density functional theory in VASP, a plane-wave PAW code, using r²SCAN, a meta-GGA functional, with spin. DFT starts from a learned potential's guess (PET-MAD or PET-OMat) where that lies near the starting structure, and from the starting structure too where the guess goes far. A few collinear magnetic orders are tried wherever a moment survives, and the relaxation keeps the starting symmetry unless such an order lowers it. All this is at 0 K, for perfectly ordered crystals, without zero-point energy, spin–orbit coupling, a Hubbard U or long-range dispersion forces. VASP gives the energies, forces and stresses, and our own optimiser moves the atoms and the cell, with the stress corrected for the finite cutoff.", "caveats": ["The ground state's runs didn't search the filling of the open d or f shell, so a state of lower energy, perhaps with a gap, may have been missed."]}, "caution": "Some of these results are doubtful; see the notes after them.", "structure": {"cell": {"a": 5.883}, "sites": [["Co", "4a", 0, 0, 0], ["Se", "8c", 0.381, 0.381, 0.381]], "relaxed_in": "r²SCAN", "starting_structure": "a measured one from the Crystallography Open Database", "before_relaxation": {"space_group": "Pa-3", "cell": {"a": 5.859}, "sites": [["Co", "4a", 0, 0, 0], ["Se", "8c", 0.3795, 0.3795, 0.3795]]}}, "values": {"volume_Å3_per_atom": 16.97, "density_g_per_cm3": 7.07, "formation_energy_eV_per_atom": -0.326, "cohesive_energy_eV_per_atom": 3.58, "band_gap_eV": 0.0, "magnetic_order": "ferromagnetic", "net_spin_moment_μB_per_formula_unit": 1.0, "largest_atomic_spin_moment_μB": 1.12}, "measured": ["Measured at an unlisted temperature: a = 5.859 Å (Acta Chemica Scandinavica, 1969; COD 9012536). The relaxed volume is 1.2% larger. In the measured cell, the relaxed fractional coordinates put every atom within 0.02 Å of its measured place."], "notes_on_the_results": {"notes": ["Relaxed CoSe₂: space group Pa-3, 12 atoms in the primitive cell, 16.97 Å³ per atom, 7.07 g/cm³", "Neighbours: Co has 6 Se at 2.45 Å [CoSe₆ octahedron, angles 85 to 95°]. Se has 1 Se at 2.42 Å and 3 Co at 2.45 Å.", "Formation energy: −0.326 eV per atom, from ferromagnetic fcc Co (space group Fm-3m, lower in r²SCAN than its usual form) and trigonal Se (space group P3_121).", "Magnetism: ferromagnetic, with a net moment of 1.00 μB per formula unit (μ₀M = 0.229 T). The moments within atomic spheres, whose radii are about 0.4 of each atom's shortest bond and so grow with it, are Co 1.12, Se −0.04 μB.", "This is the lowest state found from 13 collinear starts. On the structure relaxed from parallel spins, rougher runs with fewer k-points give the states these energies in meV per Co, by the share of Co–Co pairs that are opposed: parallel, 0; 1/4 at 4.16 Å and half at 5.88 Å, +51; 1/3 at 4.16 Å and 1/3 at 5.88 Å, +60; half at 4.16 Å and 2/3 at 5.88 Å, +88. With each relaxed and with the full k-points, the best other state of short period (2/3 at 4.16 Å and none at 5.88 Å) lies 93 meV per Co higher. An order that turns over less often, as with two layers up and two down, or unevenly, as with one spin in four, lies closer to parallel spins, at +51 meV per Co with the full k-points, but isn't counted as the best other state. The list leaves out further states, from +99 up.", "The Co ions lie on a symmetry axis with their d level partly filled, and no run started from a Jahn–Teller distortion that alternates from ion to ion. So r²SCAN could have missed a gap that needs such a distortion, or an order of the orbitals or charges.", "Band gap (r²SCAN): none, as the valence and conduction bands overlap, by at least 0.45 eV. The density of states at the Fermi level, averaged over about 0.1 eV, is 0.26 per eV per atom. Its spin polarisation is 100%, in favour of the majority spin. It is a half-metal: the minority spin has a gap of 1.00 eV, with the Fermi level 0.93 eV above the gap's lower edge."]}, "run_times": {"this_calculation": ["VASP, r²SCAN single point, 5 runs (12 atoms, light settings): from 1.9 min (128 k-points) to 30 min (128 k-points, spin-polarised) on 4 vCPUs (AMD EPYC), summing to 42 min.", "VASP, r²SCAN single point, 14 runs (spin-polarised): from 2.7 min (12 atoms, 128 k-points, light settings) to 20 min (24 atoms, 4×4×4 k-mesh, light settings) on 16 vCPUs, summing to 2.3 h.", "VASP, r²SCAN single point (48 atoms, 64 k-points, spin-polarised): 44 min on 32 vCPUs (AMD EPYC).", "The learned potential PET-OMat, finite-difference Hessian to precondition DFT's relaxation, 7 runs: from 7 s (12 atoms) to 11 s (24 atoms) on 4 vCPUs, summing to 64 s.", "VASP, r²SCAN relaxation, 4 runs (spin-polarised): from 7.3 min (12 atoms, 5×5×5 k-mesh, 5 steps) to 87 min (12 atoms, 5×5×5 k-mesh, 13 steps) on 16 vCPUs, summing to 2.5 h.", "VASP, r²SCAN relaxation, 3 runs (spin-polarised, 3 steps): from 15 min (12 atoms, 250 k-points) to 64 min (48 atoms, 32 k-points) on 32 vCPUs (AMD EPYC), summing to 1.7 h.", "VASP, r²SCAN single point with band energies (12 atoms, 250 k-points, bands at 251 k-points, spin-polarised): 18 min on 16 vCPUs (Intel Xeon).", "Together these used 162 vCPU-hours."]}}